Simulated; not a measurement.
{"formula": "DyMgSn", "space_group": "I4/mmm", "property": "relaxed structure and formation energy", "method": {"name": "r²SCAN", "program": "our DFT code", "known_error": "On compounds of trivalent lanthanides with 4f in the core in our tests, it missed measured volumes by 1.5% and five formation enthalpies by 0.1 eV per atom on average. Its competing phases and elements may have used one too. Put on one zero, their energies agreed within 0.13 meV per atom in nine of ten, but about one magnetic run in fifty ended in another state."}, "notes": ["A learned potential took the relaxation's first steps, and DFT finished it. No distortion of lower symmetry was looked for, except any that an order of spins or orbitals brings, so the crystal may be unstable against one.", "The values with spin–orbit coupling rest on a further run, with no atom moved. All the others leave it out. The coupling's change in the states at the Fermi level is from a coarse mesh of k-points, which in our tests left it up to 0.06 per eV per atom off.", "The hull is built from a list of measured and predicted phases of these elements, in the same method. Most of those were relaxed by a learned potential and then loosely by DFT, which in a few left the potential's cell as it was.", "The states at the Fermi level are averaged over about 0.1 eV.", "Dy is calculated as trivalent, with its 4f electrons held in the core, so their moment and levels are left out. Its PAW file is pslibrary's, regenerated with an added f projector that was set by agreement with VASP.", "Its values with spin–orbit coupling are our DFT code's without it, plus the changes that VASP finds in r²SCAN, since our DFT code can't add it with our PAW files that hold 4f electrons in the core."], "caution": "Some of these results are doubtful; see the notes after them.", "values": {"formation_energy_eV_per_atom": -0.663, "energy_above_hull_meV_per_atom": 0, "band_gap_eV": 0.0, "states_at_fermi_level_per_eV_per_atom": 0.33, "unenhanced_sommerfeld_coefficient_mJ_per_K2_per_mol_of_atoms": 0.78, "density_g_per_cm3": 6.67, "volume_Å3_per_atom": 25.36, "magnetic_order_without_4f_moments": "none", "formation_energy_with_spin_orbit_eV_per_atom": -0.662, "band_gap_with_spin_orbit_eV": 0.0, "states_at_fermi_level_with_spin_orbit_per_eV_per_atom": 0.33, "dimensions_of_bonding": 3, "is_polar": false, "nearest_neighbours_Å": {"Mg–Sn": 3.08, "Dy–Sn": 3.13}, "neighbours": {"Dy": "5 Sn at 3.13 Å and 4 Mg at 3.43 Å", "Mg": "4 Sn at 3.08 Å, 4 Mg at 3.10 Å and 4 Dy at 3.43 Å", "Sn": "4 Mg at 3.08 Å and 5 Dy at 3.13 Å"}, "lowest_mixture_of_other_formulas": [{"formula": "Dy2MgSn2", "space_group": "P4/mbm", "share_of_atoms": 0.833, "formation_energy_eV_per_atom": -0.717, "structure_is_by_analogy": true}, {"formula": "Mg", "share_of_atoms": 0.167}], "energy_above_that_mixture_meV_per_atom": -65}, "structure": {"cell": {"a": 4.382, "c": 15.848}, "sites": [["Dy", "4e", 0, 0, 0.1662], ["Mg", "4c", 0, 0.5, 0], ["Sn", "4e", 0, 0, 0.3637]], "relaxed_in": "r²SCAN", "before_relaxation": {"source": "a calculated one from the Materials Project", "space_group": "I4/mmm", "cell": {"a": 4.383, "c": 15.83}, "sites": [["Dy", "4e", 0, 0, 0.1668], ["Mg", "4c", 0, 0.5, 0], ["Sn", "4e", 0, 0, 0.364]]}}, "measured": ["The measured magnetic order is antiferromagnetic, in an incommensurate, modulated pattern, by neutron diffraction, on a powder (Lemoine et al., Journal of Magnetism and Magnetic Materials, 2011). The calculation holds the 4f electrons of Dy in the core, and so leaves out their moments.", "A real order can be non-collinear, or repeat over a longer distance than any of the few arrangements that are calculated."], "notes_on_the_results": {"notes": ["The formation energy is relative to hcp Dy (with weak ferromagnetic 5d moments in r²SCAN; another order or stacking of that metal may lie slightly lower), hcp Mg and grey Sn.", "Learned potentials relaxed some other structures of this formula and put them higher, and DFT didn't calculate them, so one may still be lower. The nearest are in space groups Pnma and P6_3/mmc, and are estimated to lie about 40 and 115 meV per atom higher.", "The relaxed crystal is itself among the listed phases, one from the Materials Project, and the Materials Project or the COD lists a sample in its space group.", "Formation energies here have false steps from one lanthanide to the next. The energy above the hull mostly cancels these steps. r²SCAN puts grey tin, the reference for Sn, about 0.1 eV per atom too far below white tin, the metal (against the real difference in Mehl et al., arXiv:2010.07168). So a metal's formation energy can be about 0.1 eV too high for each Sn atom, as our fit to measured intermetallics also finds, with a wide scatter. That changes its energy above the hull only where elemental Sn is a competing phase. These calculations overstate the lanthanides' contraction. In our r²SCAN tests against measured cells, insulators' volumes were typically 2% too large with Pr or Nd and 1 to 2% too small with Dy to Tm, against 0.5% too large with Y, La or Lu.", "No lower state came from starting with parallel spins.", "In r²SCAN the crystal came out without moments, but a metal with much Dy can have a lower state with weak 5d moments, as the element has. Its formation energy, and any height above the hull, would then be slightly too high."]}, "run_times": {"relaxation_and_ground_state": ["The learned potential PET-OMat, first guess at the structure, which DFT may not use (6 atoms): 12 s on 4 vCPUs (AMD EPYC).", "Our DFT code, r²SCAN single point, 5 runs (6 atoms): from 5 s (243 k-points, light settings) to 21 s (576 k-points) on 4 vCPUs, summing to 53 s.", "Our DFT code, r²SCAN relaxation (6 atoms, 243 k-points, 6 steps): 22 s on 4 vCPUs (AMD EPYC 7R13).", "Our DFT code, r²SCAN single point with band energies (6 atoms, 400 k-points, bands at 172 k-points): 27 s on 4 vCPUs (Intel Xeon Platinum 8259CL)."]}}